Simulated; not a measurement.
{"formula": "Ba2Zn3As2O2", "space_group": "I4/mmm", "property": "surface energy and band edges", "of": {"face": "(1 0 3)", "termination": "half a plane of ZnO, with BaZn at 0.85 Å beneath it as cut"}, "method": {"name": "r²SCAN on a slab, with HSE06 for the band edges that are marked so", "program": "dft", "known_error": "In our tests on ten faces, ionisation energies were on average 0.4 eV off in HSE06 and 0.8 in r²SCAN, and up to 1.1 and 1.7 too low (MgO), and seven faces' affinities 0.3 and 0.4 eV off on average, and up to 0.9 and 1.2; the surface energy is untested."}, "notes": ["The band edges are the crystal's own, and leave out the face's states in the gap.", "The cut leaves half of one plane on each side, and a face that ends in a whole plane can have very different values.", "The cut breaks 8.2 Ba–As (3.41 Å), 4.1 Ba–O (2.73 Å), 4.1 Zn–As (2.56 Å) and 2.0 Zn–O (2.08 Å) bonds per nm², besides 4.1 Zn–Zn (2.95 Å) contacts, for the two new faces together.", "The slab is bare and stoichiometric. A learned potential (PET-OMat) chose its cut and starting positions, from which r²SCAN relaxed it, with its middle held. A reconstruction may have been missed.", "The remaining notes are on the crystal's structure and ground state.", "The gap of an oxide of Zn, Cd, In or tetravalent Sn in r²SCAN is often half the real one."], "values": {"surface_energy_J_per_m2": 0.68, "ionisation_energy_eV": 3.39, "electron_affinity_eV": 2.74, "ionisation_energy_hse06_eV": 3.55, "electron_affinity_hse06_eV": 2.48, "gap_at_face_eV": 0.49, "filled_surface_states_above_valence_top_eV": 0.16, "tensile_surface_stress_averaged_over_directions_N_per_m": 1.1, "outer_atoms_move_out_from_slab_middle_A": {"Zn": -0.41, "O": -0.21}}, "structure": {"cell": {"a": 4.168, "c": 19.912}, "sites": [["Ba", "4e", 0, 0, 0.4113], ["Zn", "2a", 0, 0, 0], ["Zn", "4d", 0, 0.5, 0.25], ["As", "4e", 0, 0, 0.1752], ["O", "4c", 0, 0.5, 0]], "relaxed_in": "r²SCAN", "starting_structure": "a calculated one from the Materials Project", "slab": {"atoms": 90, "thickness_A": 17.6, "surface_cell": {"a": 4.17, "b": 23.51, "gamma": 90.0}}}, "ground_state": {"method": "r²SCAN", "program": "dft", "energy_above_hull_meV_per_atom": 6, "magnetic_order": "none"}, "notes_on_the_results": {"notes": ["Another cut of this face gives 0.68 J/m², as the mean of its two sides."]}, "run_times": {"this_property": ["The learned potential PET-OMat, first guess at the structure, which DFT may not use (9 atoms): 11 s on 4 vCPUs (AMD EPYC).", "The learned potential PET-OMat, screening and relaxations of candidate slabs, 3 runs (at most 128 atoms): from 91 s (1 face) to 7.0 min (13 faces) on 16 vCPUs (AMD EPYC), summing to 10 min.", "r²SCAN relaxation in a fixed cell, 2 runs (6 k-points, cell with vacuum): 57 s (54 atoms, 6 steps) and 79 s (72 atoms, 7 steps) on 16 vCPUs (AMD EPYC).", "r²SCAN single point, 4 runs: from 22 s (18 atoms, 96 k-points) to 4.8 min (72 atoms, 8 k-points, cell with vacuum) on 4 vCPUs, summing to 9.3 min.", "r²SCAN relaxation in a fixed cell, 8 runs (cell with vacuum): from 34 s (27 atoms, 12 k-points, 6 steps) to 2.5 min (108 atoms, 6 k-points, 7 steps) on 16 vCPUs (AMD EPYC), summing to 11 min.", "r²SCAN single point, 14 runs (cell with vacuum): from 20 s (54 atoms, 4 k-points) to 2.3 min (45 atoms, 65 k-points) on 16 vCPUs (AMD EPYC), summing to 14 min.", "r²SCAN single point, 6 runs: from 23 s (9 atoms, 189 k-points) to 1.7 min (9 atoms, 1,235 k-points) on 4 vCPUs (AMD EPYC), summing to 4.3 min.", "r²SCAN single point with band energies, 5 runs (cell with vacuum): from 1.7 min (45 atoms, 21 k-points, bands at 24 k-points) to 4.9 min (108 atoms, 8 k-points, bands at 17 k-points) on 16 vCPUs (AMD EPYC), summing to 14 min.", "r²SCAN single point with band energies (9 atoms, 147 k-points, bands at 1 k-point): 9 s on 4 vCPUs (AMD EPYC).", "HSE06 single point with band energies (9 atoms, 147 k-points, bands at 2 k-points): 21 s on 16 vCPUs (AMD EPYC).", "HSE06 single point, 5 runs (cell with vacuum): from 84 s (27 atoms, 8 k-points) to 4.7 min (72 atoms, 4 k-points) on 16 vCPUs (AMD EPYC), summing to 14 min.", "Together these used 18 vCPU-hours.", "These runs were for 5 cuts of its faces together."]}}